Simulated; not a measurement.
{"formula": "SrCrAsO6", "space_group": "P312", "property": "band gap and magnetic moments under pressure", "method": {"name": "r²SCAN+U (U = 1 eV on Cr), from cells of slightly less and more volume with the shape and atoms relaxed, at 0 K", "program": "dft", "known_error": "In our tests of r²SCAN on nine mostly stiff crystals without moments, the gap's dE/d ln V was on average 1.0 eV from the measured one and its dE/dP 7 meV per GPa, though a soft crystal's error per GPa can be many times that, and those tests say nothing of a magnet's slopes."}, "notes": ["The remaining notes are on the crystal's structure and ground state.", "r²SCAN+U can choose the wrong magnetic order, or give one to a crystal that really has none."], "caution": "Some of these results are doubtful; see the notes after them.", "values": {"gap_slope_with_pressure_meV_per_GPa": 3.4, "gap_slope_with_log_volume_eV": -0.36, "least_direct_gap_slope_with_log_volume_eV": -0.38, "log_moment_slope_with_log_volume": 0.66, "hydrostatic_bulk_modulus_GPa": 105}, "structure": {"cell": {"a": 4.93, "c": 5.366}, "sites": [["Sr", "1a", 0, 0, 0], ["Cr", "1d", "1/3", "2/3", 0.5], ["As", "1f", "2/3", "1/3", 0.5], ["O", "6l", 0.3971, 0.0044, 0.6956]], "relaxed_in": "r²SCAN+U (U = 1 eV on Cr)", "starting_structure": "a calculated one from the Alexandria database"}, "ground_state": {"method": "r²SCAN+U", "program": "dft", "energy_above_hull_meV_per_atom": 113, "band_gap_eV": 0.74, "magnetic_order": "ferromagnetic", "kind_of_order_is_decided_in_this_method": false}, "notes_on_the_results": {"notes": ["With 2% less and more volume (steps of 0.02 in ln V), and the shape and atoms relaxed, in the same magnetic order, the pressure changes by +2.19 and −2.01 GPa, which is a bulk modulus of 105 GPa. Each 1% of volume changes a by 0.18% and c by 0.65%.", "The r²SCAN+U gap changes by +7 meV when squeezed and by −7 meV when stretched, so dE/d ln V is −0.36 eV and dE/dP is 3.4 meV per GPa.", "The least direct gap changes by +7 meV when squeezed and by −8 meV when stretched, so its dE/d ln V is −0.38 eV and its dE/dP is 3.7 meV per GPa.", "The integral of the spin density's size, which is 0.17 μB per atom, changes by −1.29% when squeezed and by +1.34% when stretched, so d ln m/d ln V is 0.66. The net moment doesn't change.", "A slope of under 1 eV in the volume is within the method's error, so even its sign is unsure.", "The remaining notes are on the crystal's structure and ground state.", "The magnetic order is undecided, since the lowest states are too close to rank with confidence.", "The gap depends on the order: in r²SCAN+U and on the same k-points, another state, with opposed spins and no net moment, has a gap that is 0.22 eV wider.", "In our tests on oxides of tetravalent or pentavalent Cr, so narrow a gap in r²SCAN with a U was typically a quarter of HSE06's. So it may be several times too narrow, though the only one that we could set against measurement was too wide."]}, "run_times": {"this_property": ["r²SCAN+U relaxation in a fixed cell, 5 runs (9 atoms, 448 k-points, spin-polarised): from 11 s (2 steps) to 20 s (4 steps) on 16 vCPUs, summing to 76 s.", "r²SCAN+U single point with band energies, 3 runs (9 atoms, 448 k-points, bands at 39 k-points, spin-polarised): 21 to 22 s each on 4 vCPUs (AMD EPYC), summing to 65 s.", "Together these used 25 vCPU-minutes."]}}